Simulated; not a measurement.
{"formula": "CsSr2PuO5", "space_group": "Immm", "property": "relaxed structure and formation energy", "method": {"name": "r²SCAN", "program": "dft", "known_error": "On compounds of Pa to Cm in our tests, with or without rVV10, it missed over 50 measured formation enthalpies by 0.07 to 0.08 eV per atom and 147 volumes by 2.2% on average."}, "notes": ["A learned potential took the relaxation's first steps, and DFT finished it. No distortion of lower symmetry was looked for, except any that an order of spins or orbitals brings, so the crystal may be unstable against one.", "The values with spin–orbit coupling rest on a further run, with no atom moved and the spins started along c. All the others leave it out. With Pa to Cm we haven't tested the coupling's effect on the formation energy against measurement, and it can differ much between functionals and between programs.", "The hull is built from a list of measured and predicted phases of these elements, in the same method. Most of those were relaxed by a learned potential and then loosely by DFT, which in a few left the potential's cell as it was.", "In our tests the cohesive energies of Th to Cm missed by up to 1 eV per atom.", "The density takes Pu's mass number as 244.", "A label such as O1 counts that element's sites, in the structure's order.", "The formation energy is relative to bcc Cs, fcc Sr (ferromagnetic in r²SCAN, unlike the real metal; the moments lower that metal by about 8 meV per Sr atom), distorted δ-Pu (not its usual form, antiferromagnetic in r²SCAN, unlike the real metal) and O₂ molecules.", "Our list of phases has no other structure of this formula, so none was compared.", "A partly filled 5f shell has several states in r²SCAN, and a calculation can end in one that is up to 0.1 eV per atom above the lowest, with another gap and another ranking of the magnetic orders.", "The moments on plutonium are the spins alone, without the orbital moment, which opposes the spin and is usually as large or larger. The real moments on plutonium, and their order, may be quite different, or they may vanish.", "Plutonium has no stable isotope, so this crystal is radioactive.", "Its gap is called direct or indirect in the zone of the magnetic cell, which is twice as large as the crystal's primitive cell and folds its bands. r²SCAN puts the filled 5f levels of plutonium too high and the empty ones too low, so the real gap may be much wider than r²SCAN's, as it was by 1.5 to 2 eV in our tests of three dioxides.", "r²SCAN can choose the wrong magnetic order, or give one to a crystal that really has none."], "caution": "Some of these results are doubtful; see the notes after them.", "values": {"formation_energy_eV_per_atom": -2.885, "energy_above_hull_meV_per_atom": 3, "cohesive_energy_eV_per_atom": 5.3, "band_gap_eV": 1.11, "gap_is_direct": false, "least_direct_gap_eV": 1.18, "density_g_per_cm3": 6.41, "volume_Å3_per_atom": 18.19, "magnetic_order": "antiferromagnetic", "kind_of_order_is_decided_in_this_method": false, "net_moment_μB_per_formula_unit": 0.0, "formation_energy_with_spin_orbit_eV_per_atom": -2.925, "band_gap_with_spin_orbit_eV": 1.11, "dimensions_of_bonding": 3, "is_polar": false, "nearest_neighbours_Å": {"Pu–O": 2.12, "Sr–O": 2.44, "Cs–O": 3.23}, "neighbours": {"Cs": "10 O (2 at 3.23 and 8 at 3.27 Å)", "Sr": "7 O (2 at 2.44, 1 at 2.59 and 4 at 2.77 Å)", "Pu": "6 O (4 at 2.12 and 2 at 2.18 Å) [PuO₆ octahedron, angles 82 to 98°]", "O1": "2 Pu at 2.18 Å (180° apart), 2 Sr at 2.59 Å and 2 Cs at 3.23 Å", "O2": "1 Pu at 2.12 Å, 3 Sr (1 at 2.44 and 2 at 2.77 Å) and 2 Cs at 3.27 Å"}, "shortest_distances_of_other_pairs_Å": {"Sr–Pu": 3.39, "Cs–Sr": 3.88, "Cs–Pu": 3.9, "Sr–Sr": 3.95}, "lowest_mixture_of_other_formulas": [{"formula": "Cs2PuO4", "space_group": "I4/mmm", "share_of_atoms": 0.389, "formation_energy_eV_per_atom": -2.454, "structure_is_from": "the Materials Project"}, {"formula": "Sr2PuO4", "space_group": "Pbam", "share_of_atoms": 0.389, "formation_energy_eV_per_atom": -3.273, "structure_is_by_analogy": true}, {"formula": "SrO", "space_group": "Fm-3m", "share_of_atoms": 0.222, "formation_energy_eV_per_atom": -2.976, "structure_is_from": "the Materials Project"}], "energy_above_that_mixture_meV_per_atom": 3}, "structure": {"cell": {"a": 4.369, "b": 6.469, "c": 11.583}, "sites": [["Cs", "2a", 0, 0, 0], ["Sr", "4j", 0.5, 0, 0.2763], ["Pu", "2c", 0.5, 0.5, 0], ["O", "2d", 0.5, 0, 0.5], ["O", "8l", 0, 0.2152, 0.362]], "relaxed_in": "r²SCAN", "before_relaxation": {"source": "a calculated one from the Alexandria database", "space_group": "Immm", "cell": {"a": 4.375, "b": 6.521, "c": 11.697}, "sites": [["Cs", "2a", 0, 0, 0], ["Sr", "4j", 0.5, 0, 0.2765], ["Pu", "2c", 0.5, 0.5, 0], ["O", "2d", 0.5, 0, 0.5], ["O", "8l", 0, 0.2152, 0.3626]]}}, "notes_on_the_results": {"notes": ["A run with spin–orbit coupling can settle in several states, so it was started both afresh and from the saved density of a run without the coupling. The start from the density gives the values with the coupling, since it ended 84 meV per Pu atom below the fresh start, which had a gap of 0.86 eV. These starts can't rule out a still lower state. Each run that read the density was on the DFT code, and its time includes a repeat of the run that saved it.", "Through its 7 O, Sr shares faces with 2 Pu, edges with 6 Sr, and corners with 1 Sr and 2 Pu. Through its 6 O, Pu shares faces with 4 Sr, and corners with 4 Sr and 2 Pu (Pu–O–Pu 180°). That count leaves out Cs.", "The magnetic order is undecided, since the lowest states are too close to rank with confidence.", "In its magnetic order, a distortion strains the crystal by up to 0.7% and shifts atoms by up to 0.05 Å, which is averaged out in the structure that is given. Before that averaging, Pu has 6 O (2 at 2.10, 2 at 2.14 and 2 at 2.18 Å)."]}, "run_times": {"relaxation_and_ground_state": ["The learned potential PET-OMat, first guess at the structure, which DFT may not use (9 atoms): 8 s on 4 vCPUs (AMD EPYC).", "r²SCAN single point, 6 runs: from 4 s (9 atoms, 120 k-points, light settings) to 75 s (9 atoms, 240 k-points, spin-polarised) on 4 vCPUs, summing to 2.8 min.", "r²SCAN single point, 12 runs (spin-polarised): from 12 s (9 atoms, 360 k-points) to 79 s (18 atoms, 135 k-points) on 16 vCPUs, summing to 5.6 min.", "r²SCAN relaxation, 2 runs (spin-polarised): 49 s (9 atoms, 120 k-points, 8 steps) and 95 s (18 atoms, 30 k-points, 10 steps) on 16 vCPUs (Intel Xeon).", "r²SCAN single point with band energies, 3 runs (18 atoms, spin-polarised): from 15 s (25 k-points, bands at 10 k-points) to 71 s (135 k-points, bands at 74 k-points) on 16 vCPUs (Intel Xeon), summing to 2.1 min.", "r²SCAN+SOC single point with band energies, 2 runs (18 atoms, 25 k-points): 2.0 min (bands at 10 k-points) and 12 min (with a search for the band edges over many further k-points) on 16 vCPUs (Intel Xeon).", "r²SCAN+SOC single point with band energies (18 atoms, 25 k-points, bands at 10 k-points): 6.9 min on 4 vCPUs (Intel Xeon).", "Together these used 7.1 vCPU-hours."]}}